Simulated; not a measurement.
{"material": "amorphous La₀.₈Si₀.₂O₀.₉₇N₀.₄₂ on monolayer MoS₂", "family": "amorphous insulators on monolayer channels", "design": {"channel": "MoS2", "host": "La", "guest": "Si", "share": 0.2, "nitrogen": 0.3}, "what": "one periodic stack of amorphous La₀.₈Si₀.₂O₀.₉₇N₀.₄₂ and monolayer MoS₂, with two interfaces", "formula": "La36Mo12H8N20O46S24Si9", "method": "A stack is periodic, with one perfect trigonal prismatic sheet of 12 formula units between the two faces of a film of the insulator. The film was melted and quenched alone by the learned potential PET-MAD, with every mass set to 25 u, and four hydrogens on each face, which extra anions balance (two H₂O in an oxide). Restraints kept it within 21 Å, the anions apart, and each hydrogen on an anion near its face. That potential, with D3's dispersion, laid the sheet on the film and set the stack's height. Then r²SCAN+rVV10 relaxed its atoms for up to about eight steps at Γ, and r²SCAN at one other k-point lined up the sheet and the film's middle by the potentials at their atoms. The insulator's edges are medians over 6 cells of the glass alone, which PET-MAD quenched and r²SCAN relaxed. They are from PBE0 with 1/ε∞ of exact exchange, in one snapshot of PET-MAD's zero-point and 300 K vibrations. The sheet is cut from the 2H crystal, as r²SCAN+rVV10 relaxes that. Its edges are the free sheet's in HSE06, each moved as spin–orbit coupling moves r²SCAN's. The code is our DFT code, but for the crystal, the spin–orbit shifts and the glass's ε∞, which are VASP's.", "check_against_measurements": {"summary": "This method failed its check, against 20 barriers for holes by photoemission on MoS₂ and WS₂ of one or more layers. A change of insulator was 1.31 eV off (root mean square), where 0.5 was allowed and predicting no change gives 1.28. The values were 1.0 eV off, and the worst, one each of TiO₂ and ZnO, 2.5 eV. Three changes of channel on silica were 0.95 eV off, against 0.57. Six conduction edges by internal photoemission were from 0.4 eV too low to 1.4 eV too high. These figures are from before hydrogen was tethered to the anions in the melt. The channel's gap, which the barrier for electrons subtracts, is unchecked, as are the density, the permittivity and the bonds.", "properties": {}}, "caveats": ["The barriers rest on the dipoles of the film's faces, which the potential and the assumed amount of hydrogen set, and the standard errors leave that out. The potential feels no long-range field, and nothing keeps a film unpolarised. So a stack's barriers are for the film's middle, between faces whose own can differ by 2 eV. An insulator that is grown on a sheet may meet it quite differently, and its screening of the sheet's gap isn't included.", "A stack has a gap if r²SCAN gives it over 0.3 eV at its one k-point. The others are averaged in, and the mean is unsound if they are the majority.", "By our own rule, a cell is partly crystallised if its cations' strongest Bragg peak is over half a perfect crystal's. Glassy ones have 0.15 to 0.4 of it, and some lie between.", "The hybrid's gaps of these glasses can miss those of real films by about 2 eV either way. Silica's is 9.9 eV against a measured 8.9 (Afanas'ev and Stesmans, 2000).", "The quick quench leaves defects in some films, such as molecules of water, or silicon with under four anions."], "this_stack": {"electron_barrier_ev": null, "hole_barrier_ev": null, "r2scan_gap_at_one_k_point_ev": 0.04}, "mean_of_all_stacks": {"electron_barrier_ev": null, "hole_barrier_ev": null, "percent_with_a_gap": 6.667}, "partly_crystallised": false, "strongest_bragg_peak_of_the_cations": 0.207, "closest_pair_across_without_hydrogen": {"atoms": "S–N", "angstrom": 2.8}, "hydrogens_on_no_anion": 0, "oxygens_with_two_or_more_hydrogens": 0, "silicons_with_under_four_anions": 1, "quench_ps": 15.0, "structure_from_learned_potential": {"lattice_angstrom": [[11.0, 0.0, 0.0], [-5.5, 9.526, 0.0], [0.0, 0.0, 25.795]], "sites_fractional": [["Mo", 0.1426, 0.6354, 0.0787], ["S", 0.8112, 0.3015, 0.0174], ["S", 0.813, 0.3039, 0.1373], ["Mo", 0.3098, 0.9695, 0.0792], ["S", 0.9786, 0.6379, 0.0177], ["S", 0.976, 0.6339, 0.1394], ["Mo", 0.1461, 0.1377, 0.0784], ["S", 0.8102, 0.8006, 0.0207], ["S", 0.8112, 0.8021, 0.1407], ["Mo", 0.3108, 0.4682, 0.0783], ["S", 0.9771, 0.1356, 0.0187], ["S", 0.9799, 0.1393, 0.1388], ["Mo", 0.48, 0.8041, 0.08], ["S", 0.1447, 0.4703, 0.0177], ["S", 0.1451, 0.4709, 0.1383], ["Mo", 0.4763, 0.3021, 0.0768], ["S", 0.1432, 0.9685, 0.019], ["S", 0.1449, 0.9715, 0.1396], ["Mo", 0.6455, 0.6356, 0.0805], ["S", 0.3102, 0.3033, 0.0165], ["S", 0.3126, 0.3033, 0.1374], ["Mo", 0.8108, 0.969, 0.08], ["S", 0.4819, 0.6376, 0.0207], ["S", 0.4761, 0.6346, 0.1401], ["Mo", 0.6442, 0.135, 0.0782], ["S", 0.3116, 0.8029, 0.0203], ["S", 0.3105, 0.8024, 0.1395], ["Mo", 0.8115, 0.47, 0.0772], ["S", 0.4761, 0.1327, 0.0178], ["S", 0.4768, 0.1368, 0.1376], ["Mo", 0.9778, 0.8019, 0.0798], ["S", 0.6446, 0.4722, 0.0179], ["S", 0.6437, 0.467, 0.1378], ["Mo", 0.9792, 0.3041, 0.0783], ["S", 0.6451, 0.968, 0.019], ["S", 0.6449, 0.9711, 0.1405], ["O", 0.0107, 0.7943, 0.7778], ["O", 0.9634, 0.3029, 0.8604], ["O", 0.7517, 0.8943, 0.4842], ["La", 0.0436, 0.2161, 0.7902], ["O", 0.4283, 0.8951, 0.3023], ["O", 0.5428, 0.2968, 0.3851], ["La", 0.4874, 0.867, 0.461], ["La", 0.2831, 0.1762, 0.4026], ["N", 0.6588, 0.7289, 0.695], ["O", 0.6537, 0.1172, 0.4952], ["La", 0.2219, 0.4904, 0.8637], ["N", 0.0926, 0.552, 0.6051], ["O", 0.3481, 0.4343, 0.6827], ["N", 0.7974, 0.7828, 0.581], ["O", 0.3465, 0.2379, 0.4865], ["La", 0.9542, 0.8519, 0.8571], ["La", 0.3424, 0.844, 0.8974], ["O", 0.2737, 0.2919, 0.8167], ["N", 0.9732, 0.6091, 0.5018], ["N", 0.6285, 0.028, 0.6951], ["La", 0.6301, 0.2562, 0.7024], ["O", 0.3003, 0.6466, 0.3655], ["O", 0.5892, 0.9234, 0.8822], ["O", 0.0962, 0.8396, 0.4374], ["Si", 0.2745, 0.2751, 0.263], ["N", 0.3777, 0.9189, 0.8085], ["O", 0.7309, 0.2511, 0.5846], ["O", 0.9715, 0.5777, 0.3774], ["La", 0.7892, 0.4164, 0.8372], ["N", 0.5801, 0.277, 0.8921], ["O", 0.836, 0.3031, 0.386], ["O", 0.9309, 0.0595, 0.3451], ["Si", 0.9801, 0.8596, 0.5926], ["La", 0.5651, 0.5112, 0.3393], ["La", 0.8731, 0.8208, 0.417], ["La", 0.8756, 0.1326, 0.4312], ["Si", 0.0318, 0.0168, 0.3109], ["La", 0.7703, 0.4513, 0.4425], ["O", 0.0563, 0.0959, 0.4454], ["N", 0.9286, 0.9554, 0.2557], ["O", 0.1515, 0.655, 0.8572], ["O", 0.7626, 0.7451, 0.3335], ["La", 0.2031, 0.8005, 0.3638], ["O", 0.21, 0.9861, 0.8881], ["N", 0.6809, 0.5929, 0.4279], ["O", 0.0431, 0.8885, 0.3395], ["N", 0.711, 0.9903, 0.577], ["Si", 0.9867, 0.4398, 0.3653], ["La", 0.6647, 0.8778, 0.3022], ["La", 0.9489, 0.2218, 0.2652], ["O", 0.5418, 0.7169, 0.546], ["N", 0.7755, 0.6168, 0.8763], ["O", 0.254, 0.791, 0.5058], ["O", 0.8298, 0.9034, 0.917], ["La", 0.1776, 0.7215, 0.7708], ["La", 0.134, 0.4327, 0.6808], ["N", 0.7018, 0.1472, 0.2736], ["N", 0.9929, 0.7398, 0.6322], ["N", 0.0387, 0.0217, 0.6209], ["La", 0.4667, 0.4779, 0.7631], ["Si", 0.0931, 0.6693, 0.6487], ["O", 0.3334, 0.2829, 0.5873], ["La", 0.8348, 0.5116, 0.5819], ["O", 0.0176, 0.1986, 0.7017], ["O", 0.4361, 0.107, 0.6334], ["Si", 0.1004, 0.7876, 0.4969], ["La", 0.1187, 0.1363, 0.5335], ["La", 0.4916, 0.5039, 0.4812], ["O", 0.3947, 0.9719, 0.4097], ["La", 0.5872, 0.1243, 0.3566], ["La", 0.905, 0.7102, 0.2728], ["N", 0.079, 0.8996, 0.5364], ["N", 0.4473, 0.3343, 0.2565], ["O", 0.6781, 0.4703, 0.6513], ["O", 0.3336, 0.5996, 0.4615], ["La", 0.6018, 0.9572, 0.7845], ["La", 0.4803, 0.2015, 0.5474], ["O", 0.8575, 0.0094, 0.8181], ["O", 0.6548, 0.9629, 0.3906], ["O", 0.4237, 0.2306, 0.7351], ["O", 0.3652, 0.654, 0.9203], ["La", 0.5531, 0.5798, 0.6267], ["Si", 0.7603, 0.1491, 0.5466], ["La", 0.8119, 0.0884, 0.9034], ["O", 0.1711, 0.4824, 0.7689], ["Si", 0.71, 0.8475, 0.5456], ["La", 0.4003, 0.1432, 0.8192], ["O", 0.14, 0.7348, 0.2664], ["La", 0.261, 0.1713, 0.6637], ["Si", 0.2716, 0.5179, 0.4044], ["La", 0.5955, 0.708, 0.9016], ["O", 0.7386, 0.4933, 0.2821], ["N", 0.043, 0.4318, 0.307], ["O", 0.4719, 0.6221, 0.8263], ["O", 0.9238, 0.2306, 0.5231], ["N", 0.2002, 0.1454, 0.3056], ["O", 0.696, 0.4705, 0.767], ["La", 0.8195, 0.9804, 0.662], ["La", 0.1316, 0.5339, 0.5179], ["La", 0.8372, 0.6681, 0.7147], ["O", 0.0033, 0.5682, 0.7007], ["O", 0.6379, 0.4235, 0.5238], ["O", 0.094, 0.4308, 0.4134], ["La", 0.4713, 0.9202, 0.6342], ["O", 0.501, 0.6535, 0.2859], ["La", 0.65, 0.2988, 0.2358], ["N", 0.1959, 0.3525, 0.2363], ["N", 0.3475, 0.4212, 0.3952], ["O", 0.6491, 0.1948, 0.7925], ["La", 0.2696, 0.5843, 0.2693], ["O", 0.2505, 0.7679, 0.6744], ["H", 0.4447, 0.9438, 0.2698], ["H", 0.9755, 0.9773, 0.2203], ["H", 0.4845, 0.4193, 0.2323], ["H", 0.1999, 0.8157, 0.2455], ["H", 0.5777, 0.206, 0.9183], ["H", 0.2136, 0.0358, 0.9195], ["H", 0.7918, 0.6065, 0.9151], ["H", 0.5699, 0.3473, 0.9148]]}, "structure_after_r2scan": {"lattice_angstrom": [[11.0, 0.0, 0.0], [-5.5, 9.526, 0.0], [0.0, 0.0, 25.795]], "sites_fractional": [["Mo", 0.1322, 0.612, 0.077], ["S", 0.8005, 0.2786, 0.0171], ["S", 0.8033, 0.2809, 0.1371], ["Mo", 0.2997, 0.9458, 0.0786], ["S", 0.9672, 0.6151, 0.0165], ["S", 0.9663, 0.6117, 0.1386], ["Mo", 0.136, 0.1151, 0.0778], ["S", 0.7997, 0.7791, 0.0187], ["S", 0.8001, 0.7793, 0.1396], ["Mo", 0.2998, 0.4453, 0.077], ["S", 0.9676, 0.1131, 0.018], ["S", 0.9693, 0.1158, 0.1385], ["Mo", 0.4685, 0.7801, 0.0783], ["S", 0.1346, 0.4471, 0.0159], ["S", 0.1364, 0.4484, 0.1377], ["Mo", 0.4652, 0.2788, 0.0765], ["S", 0.1329, 0.9451, 0.018], ["S", 0.1336, 0.9469, 0.1388], ["Mo", 0.6341, 0.6142, 0.079], ["S", 0.2999, 0.2791, 0.0159], ["S", 0.301, 0.2817, 0.1376], ["Mo", 0.8004, 0.946, 0.0787], ["S", 0.4698, 0.6139, 0.0182], ["S", 0.4643, 0.6112, 0.139], ["Mo", 0.6333, 0.1103, 0.078], ["S", 0.301, 0.7803, 0.0186], ["S", 0.2995, 0.7775, 0.1386], ["Mo", 0.8023, 0.4487, 0.0767], ["S", 0.4662, 0.1101, 0.0171], ["S", 0.4658, 0.1125, 0.1379], ["Mo", 0.9659, 0.7786, 0.0786], ["S", 0.6338, 0.4488, 0.0173], ["S", 0.6334, 0.4464, 0.1369], ["Mo", 0.9707, 0.2823, 0.0775], ["S", 0.6352, 0.9451, 0.0176], ["S", 0.6339, 0.9459, 0.1393], ["O", 0.0037, 0.7972, 0.7806], ["O", 0.9819, 0.3167, 0.8614], ["O", 0.7576, 0.9003, 0.4848], ["La", 0.0587, 0.2247, 0.793], ["O", 0.4311, 0.8999, 0.2992], ["O", 0.539, 0.2933, 0.3831], ["La", 0.4935, 0.8718, 0.4632], ["La", 0.2786, 0.1719, 0.4015], ["N", 0.6657, 0.7458, 0.691], ["O", 0.6583, 0.1222, 0.4941], ["La", 0.2276, 0.513, 0.8632], ["N", 0.0949, 0.5568, 0.6069], ["O", 0.3532, 0.4513, 0.6829], ["N", 0.8016, 0.7869, 0.5806], ["O", 0.3443, 0.2338, 0.4856], ["La", 0.9603, 0.8608, 0.8608], ["La", 0.3481, 0.8671, 0.8976], ["O", 0.2922, 0.326, 0.8229], ["N", 0.9753, 0.6109, 0.5013], ["N", 0.6336, 0.0432, 0.6963], ["La", 0.6265, 0.268, 0.7028], ["O", 0.3008, 0.6466, 0.3628], ["O", 0.5983, 0.9526, 0.8856], ["O", 0.0999, 0.8424, 0.4382], ["Si", 0.2713, 0.276, 0.2592], ["N", 0.3821, 0.9401, 0.8102], ["O", 0.7341, 0.2556, 0.5837], ["O", 0.9672, 0.5822, 0.3719], ["La", 0.8003, 0.4428, 0.8349], ["N", 0.6052, 0.287, 0.8947], ["O", 0.8351, 0.3064, 0.3834], ["O", 0.9216, 0.0524, 0.3439], ["Si", 0.9832, 0.8662, 0.5929], ["La", 0.5625, 0.5052, 0.3398], ["La", 0.8742, 0.819, 0.4193], ["La", 0.8756, 0.1359, 0.4304], ["Si", 0.0251, 0.0114, 0.3102], ["La", 0.767, 0.4489, 0.4433], ["O", 0.0566, 0.0979, 0.4446], ["N", 0.9221, 0.9358, 0.2559], ["O", 0.1526, 0.6772, 0.8588], ["O", 0.7645, 0.7376, 0.3353], ["La", 0.2088, 0.8034, 0.3664], ["O", 0.2181, 0.0143, 0.8892], ["N", 0.6786, 0.5894, 0.4288], ["O", 0.0526, 0.8982, 0.3425], ["N", 0.7081, 0.9917, 0.5767], ["Si", 0.9853, 0.4437, 0.363], ["La", 0.667, 0.8713, 0.3037], ["La", 0.9532, 0.2218, 0.2656], ["O", 0.5453, 0.7178, 0.5437], ["N", 0.7715, 0.6276, 0.8778], ["O", 0.2571, 0.7954, 0.5068], ["O", 0.8378, 0.9179, 0.9221], ["La", 0.1832, 0.7414, 0.7711], ["La", 0.1371, 0.4453, 0.6836], ["N", 0.7001, 0.1369, 0.2693], ["N", 0.9975, 0.7479, 0.6325], ["N", 0.0409, 0.0298, 0.6198], ["La", 0.4704, 0.5014, 0.7642], ["Si", 0.0968, 0.6772, 0.6496], ["O", 0.3385, 0.3012, 0.5859], ["La", 0.8369, 0.5177, 0.5822], ["O", 0.0309, 0.2078, 0.7045], ["O", 0.4386, 0.1225, 0.6353], ["Si", 0.1032, 0.7899, 0.4977], ["La", 0.1201, 0.1435, 0.5318], ["La", 0.4858, 0.5007, 0.4808], ["O", 0.3986, 0.9769, 0.4096], ["La", 0.5881, 0.1241, 0.3561], ["La", 0.9115, 0.6972, 0.2808], ["N", 0.0795, 0.9021, 0.5366], ["N", 0.4414, 0.324, 0.2537], ["O", 0.6791, 0.4812, 0.6513], ["O", 0.3327, 0.6048, 0.4599], ["La", 0.6049, 0.9739, 0.7869], ["La", 0.4818, 0.2062, 0.548], ["O", 0.8708, 0.0217, 0.8236], ["O", 0.6541, 0.9628, 0.3913], ["O", 0.4174, 0.2425, 0.7371], ["O", 0.3723, 0.6742, 0.9226], ["La", 0.5477, 0.5811, 0.6238], ["Si", 0.7619, 0.1515, 0.5462], ["La", 0.8259, 0.1087, 0.9048], ["O", 0.1812, 0.5014, 0.7709], ["Si", 0.7119, 0.8513, 0.5458], ["La", 0.4147, 0.1704, 0.8213], ["O", 0.1508, 0.7423, 0.267], ["La", 0.2633, 0.1894, 0.6635], ["Si", 0.2708, 0.5203, 0.4034], ["La", 0.6013, 0.7322, 0.9003], ["O", 0.7332, 0.4806, 0.2794], ["N", 0.0428, 0.4327, 0.3047], ["O", 0.4869, 0.6676, 0.8231], ["O", 0.9266, 0.2299, 0.5232], ["N", 0.185, 0.1522, 0.3023], ["O", 0.6912, 0.4854, 0.7674], ["La", 0.8236, 0.9967, 0.6629], ["La", 0.1342, 0.5373, 0.5192], ["La", 0.8385, 0.6788, 0.7128], ["O", 0.0071, 0.5797, 0.7026], ["O", 0.637, 0.4277, 0.5249], ["O", 0.0924, 0.4385, 0.4116], ["La", 0.4765, 0.9331, 0.6355], ["O", 0.4998, 0.649, 0.2845], ["La", 0.6463, 0.2889, 0.2332], ["N", 0.1976, 0.3577, 0.2306], ["N", 0.3435, 0.4198, 0.3949], ["O", 0.657, 0.2142, 0.7932], ["La", 0.272, 0.5914, 0.2687], ["O", 0.2552, 0.7743, 0.6754], ["H", 0.479, 0.9614, 0.2699], ["H", 0.9727, 0.9614, 0.2212], ["H", 0.4867, 0.4158, 0.2328], ["H", 0.2285, 0.832, 0.2562], ["H", 0.5971, 0.1966, 0.9093], ["H", 0.222, 0.0702, 0.9187], ["H", 0.7696, 0.5991, 0.9162], ["H", 0.5921, 0.336, 0.9259]]}, "definitions": "The barrier for holes is the channel's valence edge less the insulator's, and that for electrons is the insulator's conduction edge less the channel's. By our own rule, the glass's valence edge passes over one filled level for every 20 anions, which in oxides usually puts it 0.2 to 0.7 eV under the highest, and with nitrogen can put it further. Its conduction edge passes over up to as many empty levels that are spread over fewer than ten atoms.", "notes_on_the_results": {"why_null": "Most of this design's stacks have no gap, so charge can cross their interfaces and pin the line-up. The mean barriers are left null, as are those of each stack with no gap."}, "run_times": ["r²SCAN and HSE06 on the channel in our DFT code, 2 runs (3 to 12 atoms): 8 to 30 s each on 16 vCPUs (AMD EPYC, Intel Xeon).", "melt, quench and vibrations of the glass with PET-MAD, 6 runs (98 atoms): 1,778 to 2,466 s each on 4 vCPUs (AMD EPYC).", "r²SCAN relaxation of the glass in our DFT code, 6 runs (98 atoms): 191 to 949 s each on 16 vCPUs (AMD EPYC, Intel Xeon).", "levels of the glass in our DFT code, once with HSE06 and twice with dielectric-dependent PBE0, 6 runs (98 atoms): 305 to 619 s each on 16 vCPUs (AMD EPYC, Intel Xeon).", "melt and quench of the film with PET-MAD, 16 runs (119 atoms): 1,715 to 2,528 s each on 4 vCPUs (AMD EPYC).", "relaxation of the sheet on the film with PET-MAD and D3, 16 runs (155 atoms): 353 to 693 s each on 4 vCPUs (AMD EPYC).", "r²SCAN+rVV10 relaxation of the stack in our DFT code, 15 runs (155 atoms): 92 to 484 s each on 16 vCPUs (AMD EPYC, Intel Xeon).", "r²SCAN+rVV10 relaxation of the stack in our DFT code, with no result as it stopped with an error, 2 runs: 396 to 508 s each on 16 vCPUs (AMD EPYC)."]}